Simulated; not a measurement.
{"formula": "SrMg2ReN4", "space_group": "Pmn2_1", "property": "refractive index and optical absorption", "method": {"name": "r²SCAN by independent particles, moved to HSE06's gap, without excitons, local fields, phonons or spin–orbit coupling", "program": "dft", "known_error": "We have no test on magnets, and in our tests on 54 other crystals with direct gaps over 1.2 eV, it missed the refractive index measured below the gap by 3% on average."}, "notes": ["Spin–orbit coupling, which is left out, may change the gap and this spectrum.", "The onsets share the error of HSE06's gap. In our one test on a magnet of a 4d or 5d metal HSE06's gap was about 2 eV wider than the measured one, and in 44 magnetic insulators of 3d metals it missed by 0.7 eV on average.", "The remaining notes are on the crystal's structure and ground state.", "The magnetic orders were compared without spin–orbit coupling, which is strong on Re, and can change which is lowest.", "r²SCAN can choose the wrong magnetic order, or give one to a crystal that really has none."], "caution": "Some of these results are doubtful; see the notes after them.", "values": {"refractive_index_at_long_wavelengths": 2.66, "electronic_permittivity": 7.06, "refractive_index_at_589_nm": 2.15, "refractive_index_at_589_nm_by_polarisation": {"along a": 1.91, "along b": 2.23, "along c": 2.3}, "birefringence_at_long_wavelengths": 0.17, "birefringence_at_589_nm": 0.392, "abbe_number": null, "onset_of_direct_absorption_at_1_per_μm_eV": 1.22, "onset_above_band_gap_eV": 0.04, "onset_of_direct_absorption_at_10_per_μm_eV": 1.31, "direct_absorption_at_589_nm_per_μm": 16, "efficiency_of_an_ideal_solar_cell_0.5_μm_thick_by_direct_absorption_percent": 31.2}, "structure": {"cell": {"a": 7.465, "b": 5.711, "c": 5.504}, "sites": [["Sr", "2a", 0, 0.1881, 0], ["Mg", "4b", 0.247, 0.3232, 0.4857], ["Re", "2a", 0, 0.8019, 0.4757], ["N", "2a", 0, 0.1287, 0.5248], ["N", "2a", 0, 0.7629, 0.1401], ["N", "4b", 0.1986, 0.6605, 0.6145]], "relaxed_in": "r²SCAN", "starting_structure": "a calculated one from the Alexandria database"}, "ground_state": {"method": "r²SCAN", "program": "dft", "energy_above_hull_meV_per_atom": 59, "magnetic_order": "antiferromagnetic"}, "notes_on_the_results": {"notes": ["Every transition is moved up by 0.92 eV, which makes the least direct gap 1.22 eV, as in HSE06. The band gap in HSE06 is 1.18 eV, and without phonons nothing is absorbed between the two.", "The transition across r²SCAN's least direct gap is weak: its Kane energy 2|p|²/m is 0.01 eV, as a mean over polarisations (0.02 along a, 0.00 along b and 0.01 along c). Several states lie at each end, and the Kane energy is summed over those at one end. The first transition at that point whose mean Kane energy is 1 eV or more lies 2.85 eV higher. But absorption is strong just above that gap, so the transition across the least direct gap doesn't describe the edge.", "The polarisations' onsets lie close together: their spread, from where one reaches 1 per μm to where all do, is 0.01 eV.", "Up to 8 eV, the mean ε₂, smoothed by 0.1 eV, has peaks of 7.7 at 1.4 eV, 1.4 at 2.9 eV, 5.2 at 5.2 eV and 5.7 at 6.6 eV.", "Light of 589 nm lies above the direct gap, so the index there is the real part of a complex one, which we haven't tested and which can change fast with the wavelength. The mean index rises by 0.5584 from 656 to 486 nm, for an Abbe number of 2.0, which doesn't count, since the crystal absorbs at or near those wavelengths.", "Sunlight (AM1.5G) offers 41.0 mA/cm² above the band gap of 1.18 eV, of which a film 500 nm thick on a mirror, with no reflection at its front, absorbs 38.3. With only the radiative loss of a perfect absorber with that gap, a film's efficiency would be 31.2%. That is as uncertain as the absorption near the edge.", "The shift exceeds the gap that it corrects, so the strength of the absorption near the edge is uncertain. Where that absorption is strong, the index is uncertain too, even at long wavelengths. In a magnet one shift for all transitions is crude, and those within an ion's own shell, which colour many such crystals, are missing. Its magnetic order, with its orbitals, has less symmetry than the given structure, and so adds to any difference between polarisations. Domains, or warmth, would average that part out. If p, d or f levels of Re form a band edge, spin–orbit coupling mixes them, which can brighten a weak or forbidden transition, though not one that parity forbids.", "The order of its spins splits polarisations that the given structure makes alike, so the spread of the onsets is unsure, and the birefringence may owe something to that order.", "HSE06 can hold up moments and open a false gap in a compound of a 4d or 5d metal that is really a metal, as many ruthenates and molybdates are.", "The remaining notes are on the crystal's structure and ground state.", "Calculated moments can open a gap as narrow as this crystal's in one that is really a metal, as r²SCAN's do in TaSe₂, though a real gap may also be wider."]}, "run_times": {"this_property": ["HSE06 single point with band energies (32 atoms, 16 k-points, bands at 5 k-points, spin-polarised): 95 s on 16 vCPUs (Intel Xeon).", "r²SCAN single point with independent-particle optics (32 atoms, 200 k-points, 100-point k-mesh for the optics, 269 bands, k·p interpolation between the k-points, spin-polarised): 6.3 min on 16 vCPUs (Intel Xeon).", "r²SCAN single point with independent-particle optics (32 atoms, 200 k-points, 1 k-point for the optics, 77 empty bands, spin-polarised): 5.8 min on 16 vCPUs (Intel Xeon).", "Together these used 3.6 vCPU-hours."]}}